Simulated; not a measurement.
{"formula": "RbLaF4", "space_group": "Pnma", "property": "surface energy and band edges", "of": {"face": "(0 0 1)", "termination": "Rb, with F at 0.19 Å beneath it as cut"}, "method": {"name": "r²SCAN on a slab, with HSE06 for the band edges that are marked so", "program": "dft", "known_error": "In our tests on ten faces, ionisation energies were on average 0.4 eV off in HSE06 and 0.8 in r²SCAN, and up to 1.1 and 1.7 too low (MgO), and seven faces' affinities 0.3 and 0.4 eV off on average, and up to 0.9 and 1.2; the surface energy is untested."}, "notes": ["The band edges are the crystal's own, and leave out the face's states in the gap.", "The cut breaks 24.0 Rb–F (2.82 to 2.87 Å) bonds per nm², for the two new faces together.", "The slab is bare and stoichiometric. A learned potential (PET-OMat) chose its cut and starting positions, from which r²SCAN relaxed it, with its middle held. A reconstruction may have been missed.", "The remaining notes are on the crystal's structure and ground state.", "The gap of a halide in r²SCAN is typically 25 to 35% too narrow, by our tests."], "caution": "Some of these results are doubtful; see the notes after them.", "structure": {"cell": {"a": 6.466, "b": 3.858, "c": 16.136}, "sites": [["Rb", "4c", 0.2237, 0.25, 0.2009], ["La", "4c", 0.2519, 0.25, 0.9413], ["F", "4c", 0.0957, 0.25, 0.8108], ["F", "4c", 0.1085, 0.25, 0.3692], ["F", "4c", 0.1344, 0.25, 0.5375], ["F", "4c", 0.4997, 0.25, 0.4436]], "relaxed_in": "r²SCAN", "starting_structure": "a measured one from the Crystallography Open Database", "slab": {"atoms": 48, "thickness_A": 32.3, "surface_cell": {"a": 3.86, "b": 6.47, "gamma": 90.0}}}, "values": {"surface_energy_J_per_m2": 0.38, "ionisation_energy_eV": 6.79, "electron_affinity_eV": -0.33, "ionisation_energy_hse06_eV": 7.86, "electron_affinity_hse06_eV": -1.25, "filled_surface_states_above_valence_top_eV": 0.18, "tensile_surface_stress_averaged_over_directions_N_per_m": 0.1, "outer_atoms_move_out_from_slab_middle_A": {"Rb": -0.13}}, "ground_state": {"method": "r²SCAN", "program": "dft", "energy_above_hull_meV_per_atom": 0, "magnetic_order": "none"}, "notes_on_the_results": {"notes": ["The slab's lowest empty level lies 0.5 eV below the crystal's conduction band. It isn't counted as a state of the face, since it is bound by under 0.7 eV, if at all, and so probably spreads into the vacuum.", "The gap is wider than any in our tests, so the band edges may be off by more than in those."]}, "run_times": {"this_property": ["The learned potential PET-OMat, first guess at the structure, which DFT may not use (24 atoms): 10 s on 4 vCPUs (Intel Xeon).", "The learned potential PET-OMat, screening and relaxations of candidate slabs, 4 runs: from 3.4 min (at most 128 atoms, 1 face) to 21 min (at most 128 atoms, 15 faces) on 16 vCPUs (AMD EPYC), summing to 34 min.", "r²SCAN relaxation in a fixed cell, 3 runs (cell with vacuum): from 33 s (24 atoms, 15 k-points, 4 steps) to 85 s (48 atoms, 5 k-points, 6 steps) on 4 vCPUs (Intel Xeon 6975P-C), summing to 2.7 min.", "r²SCAN relaxation in a fixed cell, 3 runs (cell with vacuum): from 17 s (72 atoms, 5 k-points, 5 steps) to 31 s (72 atoms, 5 k-points, 7 steps) on 16 vCPUs, summing to 74 s.", "r²SCAN single point, 9 runs: from 20 s (24 atoms, 8 k-points, cell with vacuum) to 2.7 min (48 atoms, 12 k-points, cell with vacuum) on 4 vCPUs (Intel Xeon), summing to 7.5 min.", "r²SCAN single point, 3 runs (cell with vacuum): from 36 s to 67 s (both of those: 72 atoms, 12 k-points) on 16 vCPUs, summing to 2.8 min.", "r²SCAN single point with band energies, 3 runs (cell with vacuum): from 44 s to 3.0 min (both of those: 72 atoms, 12 k-points, bands at 21 k-points) on 16 vCPUs, summing to 4.7 min.", "r²SCAN single point with band energies, 2 runs (24 atoms, bands at 1 k-point): 13 s (18 k-points) and 18 s (24 k-points) on 4 vCPUs (Intel Xeon).", "HSE06 single point with band energies (24 atoms, 18 k-points, bands at 5 k-points): 45 s on 16 vCPUs (Intel Xeon).", "HSE06 single point, 3 runs (cell with vacuum): from 52 s (24 atoms, 8 k-points) to 2.4 min (48 atoms, 4 k-points) on 16 vCPUs, summing to 4.2 min.", "Together these used 13 vCPU-hours.", "These runs were for 3 cuts of its faces together."]}}